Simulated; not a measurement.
{"formula": "MgF2", "space_group": "P4_2/mnm", "property": "the optical frequencies, with the atoms that move in each", "method": {"name": "lattice dynamics at Γ, starting from the crystal as relaxed in vdW-DF3-opt2", "program": "VASP 6.6.1", "run_in": "vdW-DF3-opt2", "as_run": ["VASP calculated the vibrations at Γ from displacements in vdW-DF3-opt2, for the relaxed crystal."], "in_general": "The harmonic frequencies at the zone centre of the primitive cell are calculated in the ground state's own method and magnetic order, for a metal or an insulator. They leave out the longitudinal shift, anharmonicity and the rest of the zone, so they can't show that a crystal is stable. Against 15 or more crystals' measurements, r²SCAN's and HSE06's highest frequency was typically 2 or 3% off, more if soft. Our DFT code gives the force constants, or VASP the forces on displaced atoms, from which our own scripts take them. The scripts impose the crystal's symmetry and the acoustic sum rule, and find the modes."}, "notes": ["VASP calculated the vibrations at Γ from displacements in vdW-DF3-opt2, for the relaxed crystal."], "values": {"lowest_optical_vibration_at_Γ_in_cm⁻¹": 82, "highest_vibration_at_Γ_without_the_longitudinal_shift_in_cm⁻¹": 503}, "structure": {"cell": {"a": 4.649, "c": 3.069}, "sites": [["Mg", "2a", 0, 0, 0], ["F", "4f", 0.303, 0.303, 0]], "relaxed_in": "vdW-DF3-opt2", "starting_structure": "a measured one from the Crystallography Open Database"}, "notes_on_the_results": {"notes": ["Optical vibrations at Γ in cm⁻¹, each with the element that has the largest share of its kinetic energy: 82 (100% F), 201 (56% Mg), 237 (×2, 71% F), 288 (×2, 100% F), 290 (100% F), 393 (61% Mg), 401 (100% F), 405 (×2, 98% Mg), 417 (56% F), 446 (×2, 65% F), 503 (100% F). In a polar crystal these are the transverse frequencies.", "Each element's frequency in cm⁻¹, if one of its atoms moved in every primitive cell, all in step, with the other atoms held, as a root mean square over sites and directions: Mg 338 and F 315. That leaves out the forces between an atom and its own copies, the nearest 3.1 Å away, so an atom that moved alone could be far faster. The root mean square of all the frequencies at Γ, with the three acoustic ones as zero, is 323 cm⁻¹."]}, "run_times": {"this_calculation": ["VASP, vdW-DF3-opt2 forces in one displaced cell for Γ phonons, 8 runs (6 atoms, 128 k-points): 27 to 47 s each on 16 vCPUs (AMD EPYC), summing to 4.8 min."]}}